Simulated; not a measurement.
{"formula": "SnV3O8", "space_group": "P1", "property": "surface energy and band edges", "of": {"face": "(1 1 -1)", "terminations": ["O, with O at 0.23 Å and O at 0.39 Å beneath it as cut", "O, with O at 0.36 Å and O at 0.60 Å beneath it as cut"]}, "method": {"name": "r²SCAN+U (U = 1 eV on V) on a slab, with HSE06 for the band edges that are marked so", "program": "dft"}, "notes": ["The cut breaks 9.2 V–O (1.94 to 2.07 Å) and 4.6 Sn–O (2.00 to 2.07 Å) bonds per nm², for the two new faces together.", "The slab's two sides differ, so its energy and stress are their means, and any pair of numbers is in the order of the terminations.", "The slab is bare and stoichiometric. A learned potential (PET-OMat) chose its cut and starting positions, from which r²SCAN+U relaxed it, with its middle held.", "The values leave out spin–orbit coupling.", "The remaining notes are on the crystal's structure and ground state.", "r²SCAN+U can choose the wrong magnetic order, or give one to a crystal that really has none.", "A U can give moments to a compound with one d electron that really has none, as it does the metal SrVO₃, and VO₂, whose ions really pair.", "With a U, an order of the d orbitals can distort a crystal far more than it really does."], "caution": "Some of these results are doubtful; see the notes after them.", "values": {"mean_surface_energy_J_per_m2": null, "ionisation_energy_eV": null, "electron_affinity_eV": null}, "structure": {"cell": {"a": 4.534, "b": 4.988, "c": 5.494, "alpha": 89.26, "beta": 89.34, "gamma": 89.15}, "sites": [["Sn", "1a", 0, 0, 0], ["V", "1a", 0.021, 0.5216, 0.346], ["V", "1a", 0.5043, 0.0197, 0.5032], ["V", "1a", 0.5152, 0.4917, 0.8309], ["O", "1a", 0.2299, 0.6506, 0.0481], ["O", "1a", 0.2344, 0.1705, 0.297], ["O", "1a", 0.2639, 0.6719, 0.5398], ["O", "1a", 0.2798, 0.1882, 0.7733], ["O", "1a", 0.7086, 0.8364, 0.7685], ["O", "1a", 0.7274, 0.3363, 0.5408], ["O", "1a", 0.7616, 0.3553, 0.0416], ["O", "1a", 0.7722, 0.8322, 0.2907]], "relaxed_in": "r²SCAN+U (U = 1 eV on V)", "starting_structure": "a calculated one from the Alexandria database", "slab": {"atoms": 72, "thickness_A": 17.1, "surface_cell": {"a": 6.69, "b": 7.16, "gamma": 114.9}}}, "ground_state": {"method": "r²SCAN+U", "program": "dft", "energy_above_hull_meV_per_atom": 32, "magnetic_order": "ferromagnetic"}, "notes_on_the_results": {"notes": ["The slab, or the cell that it's set against, may not have kept the crystal's state of spins and orbitals, since the slab has under a quarter of that cell's gap. So its figures are unreliable, and none is given as a value.", "In the slab's middle, the orbitals that have a U started from the crystal's own filling. Near its faces they went on from a thinner slab's, which had started from that too. The free atoms were slightly shaken. Some or all of the outer V ions ended in another filling than the crystal's. The outer ions' other fillings weren't searched, and one may lie lower.", "The remaining notes are on the crystal's structure and ground state.", "The crystal's relaxation began in space group P2 with 12 atoms in the primitive cell, and didn't keep that symmetry."], "on_the_method": {"known_error": "None applies, since it gives no value."}}, "run_times": {"this_property": ["The learned potential PET-OMat, first guess at the structure, which DFT may not use (12 atoms): 9 s on 4 vCPUs (Intel Xeon).", "The learned potential PET-OMat, screening and relaxations of candidate slabs, 5 runs (at most 96 atoms): from 1.8 min (1 face) to 6.5 min (14 faces) on 16 vCPUs, summing to 16 min.", "r²SCAN+U single point, 35 runs (spin-polarised): from 19 s (12 atoms, 240 k-points) to 36 min (144 atoms, 12 k-points, cell with vacuum) on 16 vCPUs (AMD EPYC), summing to 2.8 h.", "r²SCAN+U single point, 6 runs (spin-polarised, cell with vacuum): from 5.3 min (60 atoms, 120 k-points) to 67 min (120 atoms, 60 k-points) on 32 vCPUs, summing to 2.5 h.", "r²SCAN+U relaxation in a fixed cell, 14 runs (spin-polarised): from 40 s (12 atoms, 240 k-points, 7 steps) to 19 min (60 atoms, 40 k-points, cell with vacuum, 17 steps) on 16 vCPUs (AMD EPYC), summing to 95 min.", "r²SCAN+U single point with band energies, 3 runs (spin-polarised): from 16 s (12 atoms, 160 k-points, bands at 1 k-point) to 9.2 min (60 atoms, 96 k-points, bands at 29 k-points, cell with vacuum) on 16 vCPUs (AMD EPYC), summing to 18 min.", "r²SCAN+U single point with band energies (12 atoms, 54 k-points, bands at 1 k-point, spin-polarised): 12 s on 4 vCPUs (AMD EPYC).", "HSE06 single point with band energies (12 atoms, 54 k-points, bands at 6 k-points, spin-polarised): 59 s on 16 vCPUs (AMD EPYC).", "HSE06 single point, 2 runs (spin-polarised, cell with vacuum): 78 min (48 atoms, 9 k-points) and 85 min (36 atoms, 15 k-points) on 16 vCPUs (AMD EPYC).", "Together these used 204 vCPU-hours.", "These runs were for 9 cuts of its faces together."]}}